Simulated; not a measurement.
{"formula": "Cu2Fe2Ge4O13", "space_group": "P2_1/m", "property": "refractive index and optical absorption", "method": {"name": "r²SCAN+U by independent particles, moved to HSE06's gap, without excitons, local fields, phonons or spin–orbit coupling", "program": "dft", "known_error": "We have no test on magnets, and in our tests on 54 other crystals with direct gaps over 1.2 eV, it missed the refractive index measured below the gap by 3% on average."}, "notes": ["In a magnet one shift for all transitions is crude, and those within an ion's own shell, which colour many such crystals, are missing.", "The onsets share the error of HSE06's gap. In our tests on 44 magnetic insulators of 3d metals, HSE06 missed the measured gap, mostly an edge of absorption, by 0.7 eV on average, and was usually too wide.", "The remaining notes are on the crystal's structure and ground state.", "r²SCAN binds monovalent Cu in oxides too weakly against divalent Cu and the metal, by about 0.1 eV for each Cu atom in our test against measurement. So it makes Cu₂O unstable against CuO and Cu, though the real one is stable.", "r²SCAN+U can choose the wrong magnetic order, or give one to a crystal that really has none."], "caution": "The crystal's structure or ground state is in some doubt; see the notes after the results.", "structure": {"cell": {"a": 4.882, "b": 8.542, "c": 12.124, "beta": 96.1}, "sites": [["Cu", "4f", 0.0434, 0.0032, 0.1259], ["Fe", "4f", 0.0474, 0.5617, 0.3759], ["Ge", "2e", 0.3939, 0.25, 0.4882], ["Ge", "2e", 0.5078, 0.25, 0.7608], ["Ge", "2e", 0.598, 0.25, 0.0053], ["Ge", "2e", 0.6655, 0.25, 0.2524], ["O", "2e", 0.2072, 0.25, 0.6684], ["O", "2e", 0.3569, 0.25, 0.8878], ["O", "2e", 0.4305, 0.25, 0.347], ["O", "2e", 0.4376, 0.25, 0.1278], ["O", "2e", 0.7193, 0.25, 0.5651], ["O", "4f", 0.1317, 0.5797, 0.743], ["O", "4f", 0.2005, 0.5815, 0.997], ["O", "4f", 0.2081, 0.0748, 0.4966], ["O", "4f", 0.2839, 0.5836, 0.2471]], "relaxed_in": "r²SCAN+U (U = 2.5 eV on Fe)", "starting_structure": "a measured one from the Crystallography Open Database"}, "values": {"refractive_index_at_long_wavelengths": 1.89, "electronic_permittivity": 3.56, "refractive_index_at_589_nm": 1.93, "refractive_index_at_589_nm_by_polarisation": {"along b": 1.89, "along a": 1.89, "perpendicular to the ab plane": 2.02}, "birefringence_at_long_wavelengths": 0.107, "birefringence_at_589_nm": 0.128, "abbe_number": 26, "onset_of_direct_absorption_at_1_per_μm_eV": 3.75, "onset_above_band_gap_eV": 0.0, "onset_of_direct_absorption_at_10_per_μm_eV": 3.84, "direct_absorption_at_589_nm_per_μm": 0, "efficiency_of_an_ideal_solar_cell_0.5_μm_thick_by_direct_absorption_percent": 0.4}, "ground_state": {"method": "r²SCAN+U", "program": "dft", "energy_above_hull_meV_per_atom": 35, "magnetic_order": "antiferromagnetic"}, "notes_on_the_results": {"notes": ["Every transition is moved up by 1.78 eV, which makes the least direct gap 3.74 eV, as in HSE06. That is also its band gap.", "The transition across r²SCAN+U's least direct gap is weak: its Kane energy 2|p|²/m is 0.04 eV, as a mean over polarisations. That is summed over the 2 transitions within about 0.03 eV of the lowest. The first transition at that point whose mean Kane energy is 1 eV or more lies 2.39 eV higher. But absorption is strong just above that gap, so the transition across the least direct gap doesn't describe the edge.", "The polarisations' onsets lie close together: their spread, from where one reaches 1 per μm to where all do, is 0.07 eV.", "Up to 11 eV, the mean ε₂, smoothed, has peaks of 0.85 at 3.9 eV and 2.8 at 6.9 eV.", "The remaining notes are on the crystal's structure and ground state.", "The crystal has moments on Cu, which has no U, and in our tests on such compounds the gap in r²SCAN+U was typically a third of HSE06's."]}, "run_times": {"this_property": ["HSE06 single point with band energies (84 atoms, 6 k-points, bands at 1 k-point, spin-polarised): 2.7 min on 32 vCPUs (AMD EPYC).", "r²SCAN+U single point with independent-particle optics (84 atoms, 48 k-points, 266 empty bands, spin-polarised): 2.7 h on 32 vCPUs (AMD EPYC).", "r²SCAN+U single point with independent-particle optics (84 atoms, 48 k-points, 1 k-point for the optics, 153 empty bands, spin-polarised): 4.8 min on 16 vCPUs (AMD EPYC).", "Together these used 90 vCPU-hours."]}}